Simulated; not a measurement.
{"formula": "Na2Cu4S3", "space_group": "C2/m", "property": "point defect", "of": {"defect": "interstitial Cu"}, "method": {"name": "HSE06 supercell at one k-point, with the atoms held where r²SCAN left them after a search in PBEsol, and corrected for its size", "program": "VASP 6.6.1, with our DFT code for the band gap and the permittivities, and pydefect 0.10.1 for the correction"}, "notes": ["Where Cu has a partly filled d or f shell, its levels are less sure, since its structures and spins come from semilocal functionals, and a hybrid too can misplace such a shell.", "Only its likeliest places were calculated, so a lower one may have been missed. Only the nearest neighbours are listed, so longer bonds may be left out.", "The remaining notes are on the crystal's structure and ground state.", "r²SCAN puts Cu's and Ag's filled d levels too high, so such a compound's gap is typically 0.6 to 1.1 eV too narrow, and can close."], "caution": "Some of these results are doubtful; see the notes after them.", "values": {"host_band_gap_eV": 0.78, "stable_charges": [1, 0], "further_charges_may_be_stable": true, "transition_levels": [{"charges": "+1/0", "above_valence_band_eV": null, "below_conduction_band_eV": null}]}, "structure": {"cell": {"a": 15.959, "b": 3.798, "c": 10.198, "beta": 107.92}, "sites": [["Na", "4i", 0.1688, 0, 0.3423], ["Na", "4i", 0.3122, 0, 0.1573], ["Cu", "4i", 0.0896, 0, 0.0079], ["Cu", "4i", 0.0863, 0, 0.5869], ["Cu", "4i", 0.475, 0, 0.8676], ["Cu", "4i", 0.4843, 0, 0.6178], ["S", "4i", 0.0282, 0, 0.7722], ["S", "4i", 0.3355, 0, 0.8859], ["S", "4i", 0.3509, 0, 0.4554]], "relaxed_in": "r²SCAN", "starting_structure": "a measured one from the Crystallography Open Database"}, "ground_state": {"method": "r²SCAN", "program": "our DFT code", "energy_above_hull_meV_per_atom": 19, "magnetic_order": "none"}, "notes_on_the_results": {"notes": ["Charges from +3 to −1 were calculated, in a supercell of 54 atoms whose images lie 9.8 Å apart. There, at one mean-value k-point, away from Γ, VASP relaxed eleven defect structures with PBEsol, and then, with r²SCAN, the best at each charge that the defect held. A relaxation stops, often at its first step in the second functional, once it is predicted to gain under 4 meV more in the first or 8 meV in the second, and that gain is counted. One that runs out of steps may have up to 50 meV left. The size correction (after Kumagai and Oba) uses a static permittivity of 10.3 to 16.0 by axis, from our DFT code's perturbation theory with r²SCAN. That functional gives this crystal a direct gap of only 0.13 eV, so the permittivity is a rough one, from a coarse k-mesh that avoids the points of high symmetry.", "VASP then ran HSE06 on two of the defect's structures and on the perfect cell, with the atoms held. Those are the states that were stable in r²SCAN or might become so, with any other spin that lay lowest in PBEsol but that neither of the two could hold, and the hybrid hasn't tested any other charge. The valence-band top is the perfect cell's highest level, moved by r²SCAN's step from its k-point to the true top, and the gap of 0.8 eV is HSE06's by our DFT code.", "As the Fermi level rises through the gap, the defect's charge goes from +1 to 0. (+1/0) isn't settled: at a charge of 0, not every starting structure settled in the search for a distortion that traps its electron. It isn't known whether the defect can turn negative.", "Counting from the valence-band top, the study from r²SCAN's energies, in the same gap, has (+1/−1) unsettled at 0.69 eV.", "At a charge of +1, it has 4 S at 2.34 to 2.52 Å, 1 Cu at 2.51 Å and 2 Na at 2.67 Å."], "on_the_method": {"known_error": "This sort of defect wasn't checked systematically, but donors' levels deeper than 0.1 eV were 0.3 eV from measured ones on average, and anion vacancies' 0.5 eV."}}, "run_times": {"this_property": ["Our DFT code, r²SCAN single point (18 atoms, 36 k-points): 15 s on 4 vCPUs (AMD EPYC).", "Our DFT code, HSE06 single point, 2 runs (18 atoms, 60 k-points): 3.0 to 3.8 min each on 16 vCPUs (AMD EPYC).", "Our DFT code, HSE06 single point with band energies (18 atoms, 60 k-points, bands at 5 k-points): 6.9 min on 16 vCPUs (AMD EPYC).", "Our DFT code, r²SCAN single point with band energies (18 atoms, 60 k-points, bands at 4 k-points): 18 s on 4 vCPUs (AMD EPYC).", "Our DFT code, r²SCAN DFPT permittivity and Born charges with their ground state (18 atoms, 36 k-points): 5.8 min on 16 vCPUs (AMD EPYC).", "Our DFT code, r²SCAN DFPT Γ-point phonons with their ground state (18 atoms, 36 k-points): 30 min on 16 vCPUs (AMD EPYC).", "pydefect, finite-size charge corrections, 13 runs: 2 to 3 s each on 4 vCPUs (AMD EPYC), summing to 31 s.", "Its runs, timed or not, include those on the perfect crystal, and the semilocal search for the defect's structures."]}}